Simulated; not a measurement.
{"formula": "Tl2VBr6", "space_group": "C2/m", "property": "refractive index and optical absorption", "method": {"name": "r²SCAN+U+rVV10 by independent particles, moved to HSE06's gap, without excitons, local fields, phonons or spin–orbit coupling", "program": "dft", "known_error": "We have no test on magnets, and in our tests on 54 other crystals with direct gaps over 1.2 eV, it missed the refractive index measured below the gap by 3% on average."}, "notes": ["Spin–orbit coupling, which is left out, may change the gap and this spectrum.", "HSE06 can hold up moments and open a false gap in a compound that is really a metal, as many with one d electron or a mixed valence are.", "The onsets share the error of HSE06's gap. In our tests on 44 magnetic insulators of 3d metals, HSE06 missed the measured gap, mostly an edge of absorption, by 0.7 eV on average, and was usually too wide.", "Coordinates of k are in the reciprocal axes of the conventional cell.", "The remaining notes are on the crystal's structure and ground state.", "The crystal's structure is within 0.1 Å of space group I4/m.", "In our tests on five chlorides and bromides, the gap in r²SCAN with a U was up to 1.5 eV too narrow.", "r²SCAN+U+rVV10 can choose the wrong magnetic order, or give one to a crystal that really has none.", "A U can give moments to a compound with one d electron that really has none, as it does the metal SrVO₃, and VO₂, whose ions really pair.", "With a U, an order of the d orbitals can distort a crystal far more than it really does."], "caution": "Some of these results are doubtful; see the notes after them.", "structure": {"cell": {"a": 9.917, "b": 10.752, "c": 9.853, "beta": 90.04}, "sites": [["Tl", "8j", 0.2488, 0.2505, 0.2506], ["V", "2a", 0, 0, 0], ["V", "2d", 0, 0.5, 0.5], ["Br", "4g", 0, 0.234, 0], ["Br", "4h", 0, 0.2661, 0.5], ["Br", "4i", 0.0418, 0, 0.7539], ["Br", "4i", 0.2447, 0, 0.044], ["Br", "4i", 0.2547, 0, 0.4591], ["Br", "4i", 0.4577, 0, 0.7461]], "relaxed_in": "r²SCAN+U+rVV10 (U = 1 eV on V)", "starting_structure": "a calculated one from the Alexandria database"}, "values": {"refractive_index_at_long_wavelengths": 2.47, "electronic_permittivity": 6.08, "refractive_index_at_589_nm": 2.4, "refractive_index_at_589_nm_by_polarisation": {"at 4° from c": 2.33, "nearly perpendicular to the bc plane": 2.43, "along b": 2.48}, "birefringence_at_long_wavelengths": 0.136, "birefringence_at_589_nm": 0.157, "abbe_number": null, "onset_of_direct_absorption_at_1_per_μm_eV": 1.59, "onset_above_band_gap_eV": 0.21, "onset_of_direct_absorption_at_10_per_μm_eV": 1.79, "direct_absorption_at_589_nm_per_μm": 16, "efficiency_of_an_ideal_solar_cell_0.5_μm_thick_by_direct_absorption_percent": 26.9}, "ground_state": {"method": "r²SCAN+U+rVV10", "program": "dft", "energy_above_hull_meV_per_atom": 17, "magnetic_order": "ferromagnetic", "kind_of_order_is_decided_in_this_method": false}, "notes_on_the_results": {"notes": ["Every transition is moved up by 0.75 eV, which makes the least direct gap 1.42 eV, as in HSE06. The band gap in HSE06 is 1.38 eV, and without phonons nothing is absorbed between the two. The calculated cell is nearly 2 copies of a smaller one, whose bands it folds together, so the least direct gap here may be an indirect gap of that smaller cell.", "The transition across r²SCAN+U+rVV10's least direct gap, at a point near k = (0, 0.33, 0) in this cell's folded zone, is forbidden or nearly so: its Kane energy 2|p|²/m is under 0.01 eV. The first transition at that point whose mean Kane energy is 1 eV or more lies 2.52 eV higher.", "The polarisations' onsets lie close together: their spread, from where one reaches 1 per μm to where all do, is 0.04 eV.", "Up to 8 eV, the mean ε₂, smoothed by 0.1 eV, has peaks of 4.6 at 2.0 eV, 2.7 at 3.2 eV, 4.0 at 4.5 eV and 6.9 at 6.3 eV.", "Light of 589 nm lies above the direct gap, so the index there is the real part of a complex one, which we haven't tested and which can change fast with the wavelength. The mean index doesn't rise from 656 nm to 486, where it is 2.98 and 2.16, so it has no Abbe number.", "Sunlight (AM1.5G) offers 33.8 mA/cm² above the band gap of 1.38 eV, of which a film 500 nm thick on a mirror, with no reflection at its front, absorbs 27.2. With only the radiative loss of a perfect absorber with that gap, a film's efficiency would be 26.9%. That is as uncertain as the absorption near the edge.", "The shift exceeds the gap that it corrects, so the strength of the absorption near the edge is uncertain. Where that absorption is strong, the index is uncertain too, even at long wavelengths. In a magnet one shift for all transitions is crude, and those within an ion's own shell, which colour many such crystals, are missing. With Tl, spin–orbit coupling could lower the edge by anything from almost nothing to about 1.2 eV, and no value from this spectrum is corrected for that. If p, d or f levels of Tl form a band edge, spin–orbit coupling mixes them, which can brighten a weak or forbidden transition, though not one that parity forbids.", "The remaining notes are on the crystal's structure and ground state.", "The crystal's relaxation began in space group P2_1/c with 18 atoms in the primitive cell, and didn't keep that symmetry.", "The magnetic order is undecided, since the lowest states are too close to rank with confidence.", "The gap depends on the order: in r²SCAN+U+rVV10 and on the same k-points, another state, with opposed spins and no net moment, has a gap that is 0.20 eV wider."]}, "run_times": {"this_property": ["HSE06 single point with band energies (18 atoms, 18 k-points, bands at 9 k-points, spin-polarised): 62 s on 32 vCPUs (Intel Xeon).", "r²SCAN+U+rVV10 single point with independent-particle optics (18 atoms, 80 k-points, 185 bands, k·p interpolation between the k-points, spin-polarised): 3.2 min on 16 vCPUs (Intel Xeon).", "r²SCAN+U+rVV10 single point with independent-particle optics (18 atoms, 80 k-points, 1 k-point for the optics, 39 empty bands, spin-polarised): 3.8 min on 16 vCPUs (Intel Xeon).", "Together these used 2.4 vCPU-hours."]}}